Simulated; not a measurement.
{"formula": "CdBeSe2", "space_group": "Pna2_1", "property": "point defect", "of": {"defect": "Br on Se's site", "site": ["Se", "4a", 0.0534, 0.5982, 0.6575]}, "method": {"name": "r²SCAN supercell at one k-point, searched from several starting structures in PBEsol, corrected for its size, and set against HSE06's band edges", "program": "VASP 6.6.1, with our DFT code for the band edges and the permittivity, and pydefect 0.10.1 for the correction"}, "notes": ["The remaining notes are on the crystal's structure and ground state.", "The gap in r²SCAN is typically 20 to 30% too narrow, by our tests."], "caution": "Some of these results are doubtful; see the notes after them.", "structure": {"cell": {"a": 6.785, "b": 8.032, "c": 6.525}, "sites": [["Cd", "4a", 0.0887, 0.1227, 0], ["Be", "4a", 0.0719, 0.6258, 0.0014], ["Se", "4a", 0.0534, 0.5982, 0.6575], ["Se", "4a", 0.109, 0.1518, 0.5961]], "relaxed_in": "r²SCAN", "starting_structure": "a calculated one from the Alexandria database"}, "values": {"host_band_gap_eV": 2.81, "stable_charges": [1, -1], "further_charges_may_be_stable": true, "transition_levels": [{"charges": "+1/-1", "above_valence_band_eV": 2.66, "below_conduction_band_eV": 0.16}], "formation_energy_with_fermi_level_at_valence_band_top_eV": {"+1": -0.96, "-1": 4.35}, "formation_energy_with_fermi_level_in_mid_gap_eV": 0.45, "growth_for_these_energies": {"favours_the_defect": "most", "chemical_potentials_from_elements_at_0_K_eV": {"Br": -1.6, "Se": -1.53}, "in_equilibrium_with": ["the phases into which the crystal would decompose, in its place", "elemental Cd", "solid CdSe from the Materials Project", "solid CdBr₂ from the Materials Project"]}}, "ground_state": {"method": "r²SCAN", "program": "our DFT code", "energy_above_hull_meV_per_atom": 26, "magnetic_order": "none"}, "notes_on_the_results": {"notes": ["Charges from +1 to −1 were calculated, in a supercell of 64 atoms whose images lie 12.4 Å apart. There, at one mean-value k-point, away from Γ, VASP relaxed 13 defect structures with PBEsol, and then, with r²SCAN, the best at each charge that the defect held. A relaxation stops, often at its first step in the second functional, once it is predicted to gain under 4 meV more in the first or 8 meV in the second, and that gain is counted. One that runs out of steps may have up to 50 meV left. The size correction (after Kumagai and Oba) uses a static permittivity of 9.0 to 9.7 by axis. Of two sites it is on the one that is lowest at a charge of +1, by 0.00 eV in PBEsol. Its other charges were started only there, and on another site its levels may differ.", "Aligned by the mean electrostatic potential, HSE06's valence-band top lies 0.30 eV below r²SCAN's, and its conduction-band bottom 0.13 eV above r²SCAN's, whose gap is 2.38 eV with the supercell's settings. Unless it is said below, a deep level stays put while those edges move, so its depth changes by that edge's shift.", "The level (+1/−1) is where those two charges cross, but the charge 0 may be stable between them, since the search for a trapped electron found only one that has at most a quarter of its orbital on any one atom, and whose depth this method can't give. The charge of −1 may not be stable at all, since the state at a charge of 0 may lie lower.", "At a charge of +1, it has 2 Be at 2.36 to 2.43 Å and 2 Cd at 2.90 to 2.94 Å, where Se had 2 Be at 2.25 Å and 2 Cd at 2.65 Å. At a charge of −1, it has 2 Be at 2.24 Å and 1 Cd at 2.95 Å, where Se had 2 Be at 2.25 Å and 2 Cd at 2.65 Å (of which 1 Cd is now 3.27 Å away), and lies 0.7 Å off the site, and one Cd atom has moved 1.3 Å off its site.", "These energies put the crystal 26 meV per atom above its competing phases of other formulas, which is within the functional's error, so it is taken as level with them, which narrows the chemical potentials' range or fixes them.", "These further numbers aren't settled. A state at a charge of 0 isn't counted, since a carrier might trap itself more deeply. If it is counted, then by r²SCAN's own states, at +1, 0 and −1, (+1/0) lies 0.08 eV inside the conduction band. At a charge of 0 the search for a trapped electron found one that is bound by 0.11 eV, but only 24% of it lies on its leading atom. The distortion that traps the electron costs 1.12 eV, so that its light would peak at 1.59 eV.", "Br₂ is taken as no richer than at 1000 K and 1 bar, and all else is at 0 K. With the Fermi level less than 0.96 eV above the valence-band top its energy is below zero, so it would form until it had pushed the Fermi level back.", "Only the nearest neighbours are listed, so longer bonds may be left out. HSE06 often makes so wide a gap too narrow, by a few tenths of an eV or, in the widest, by over 2 eV, so levels may lie further from one edge or both than is given, and one just inside the true gap may be missed. The edges' error also passes into the formation energies of charged states, and of those with a shallow or localised carrier."], "on_the_method": {"known_error": "Twenty donors' levels were 0.15 eV from measured ones on average, but the seven deeper than 0.1 eV were 0.4 off and the worst 1.4; formation energies were 0.5 eV off for Schottky and Frenkel pairs, nearly all in halides, and a like calculation of neutral oxygen vacancies was 0.8 eV off."}}, "run_times": {"this_property": ["Our DFT code, r²SCAN single point (16 atoms, 36 k-points): 16 s on 4 vCPUs (AMD EPYC).", "Our DFT code, HSE06 single point (16 atoms, 36 k-points): 1.8 min on 16 vCPUs (AMD EPYC).", "Our DFT code, r²SCAN single point with band energies (16 atoms, 54 k-points, bands at 4 k-points): 22 s on 4 vCPUs (AMD EPYC).", "Our DFT code, r²SCAN DFPT Γ-point phonons, permittivity and Born charges with their ground state (16 atoms, 48 k-points, further k-points of its own for the field's response): 2.9 min on 16 vCPUs (AMD EPYC).", "pydefect, finite-size charge corrections, 16 runs: 1 to 3 s each on 4 vCPUs (AMD EPYC), summing to 33 s.", "Its runs, timed or not, include those on the perfect crystal, and any on an element, but not those behind its hull of competing phases."]}}